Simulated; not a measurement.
{"formula": "PtGe2Te2Se2", "space_group": "C2/m", "property": "refractive index and optical absorption", "method": {"name": "r²SCAN with spin–orbit coupling, by independent particles, with the shift that would give HSE06's gap without the coupling, and without excitons, local fields or phonons", "program": "dft", "known_error": "In our tests it missed 15 measured gaps of compounds of Tl, Pb or Bi by 0.4 eV on average, mostly too low, and eight refractive indices were 4% too high."}, "notes": ["Each transition is smeared by 0.1 eV, which limits how well an onset is placed.", "The onsets share the error of HSE06's gap. In our tests on nine compounds of Pd, Pt or Ir without moments, none an oxide, fluoride or chloride, HSE06 missed the measured gap by 0.3 eV on average, either way.", "The remaining notes are on the crystal's structure and ground state.", "Without spin–orbit coupling, a narrow gap in r²SCAN+rVV10 of a compound of Sb, Te, Hg or Tl can be too wide as well as too narrow."], "caution": "Some of these results are doubtful; see the notes after them.", "structure": {"cell": {"a": 11.452, "b": 3.821, "c": 9.067, "beta": 116.64}, "sites": [["Pt", "2a", 0, 0, 0], ["Ge", "4i", 0.2392, 0, 0.1893], ["Te", "4i", 0.4727, 0, 0.187], ["Se", "4i", 0.1878, 0, 0.6204]], "relaxed_in": "r²SCAN+rVV10", "starting_structure": "a calculated one from the Alexandria database"}, "values": {"refractive_index_at_long_wavelengths": 4.39, "electronic_permittivity": 19.3, "refractive_index_at_589_nm": 4.38, "refractive_index_at_589_nm_by_polarisation": {"perpendicular to the bc plane": 4.51, "along c": 3.9, "along b": 4.89}, "birefringence_at_long_wavelengths": 1.422, "birefringence_at_589_nm": 0.99, "abbe_number": null, "onset_of_direct_absorption_at_1_per_μm_eV": 0.5, "onset_above_band_gap_eV": 0.09, "onset_of_direct_absorption_at_10_per_μm_eV": 1.22, "direct_absorption_at_589_nm_per_μm": 63, "efficiency_of_an_ideal_solar_cell_0.5_μm_thick_by_direct_absorption_percent": 9.4}, "ground_state": {"method": "r²SCAN+rVV10", "program": "dft", "energy_above_hull_meV_per_atom": 61, "magnetic_order": "none"}, "notes_on_the_results": {"notes": ["Every transition is moved up by 0.31 eV, which without the coupling would make the least direct gap 0.51 eV, as in HSE06. The coupling narrows r²SCAN's least direct gap by 0.01 eV, to 0.19 eV, which the shift makes 0.50 eV. It narrows r²SCAN's band gap by 0.03 eV, and the same change turns the 0.44 eV in HSE06 into 0.41 eV.", "Some polarisation reaches 1 per μm at 0.50 eV, and at 0.95 eV all of them do, a spread of 0.45 eV. The first polarisation lies at 23° from a and the last at 51° from c, 89° apart. In between, the strongest absorption falls back to 1.8 per μm, at 0.64 eV.", "Up to 7 eV, the mean ε₂, smoothed by 0.1 eV, has peaks of 25 at 2.1 eV and 12 at 4.1 eV.", "Light of 589 nm lies above the direct gap, so the index there is the real part of a complex one, which we haven't tested and which can change fast with the wavelength. The mean index doesn't rise from 656 nm to 486, where it is 4.94 and 3.11, so it has no Abbe number.", "Sunlight (AM1.5G) offers 66.9 mA/cm² above the band gap of 0.41 eV, of which a film 500 nm thick on a mirror, with no reflection at its front, absorbs 61.8 by direct transitions. With only the radiative loss of a perfect absorber with that gap, a film's efficiency would be 9.4%. That is as uncertain as the absorption near the edge.", "Without the coupling, by the same functional and shift, absorption would reach 1 per μm at 0.51 eV, which is 0.07 eV above its band gap of 0.44 eV; the spread between polarisations would be 0.60 eV; at 589 nm the absorption would be 63 per μm and the index 4.68; a film's efficiency would be 10.5%.", "Local fields would lower the index and the absorption most for light polarised perpendicular to its layers. In our tests on four layered semiconductors, that index less the one within the layers was 0.2 to 0.6 too high, so a large birefringence may be half the real one, and a small one many times too small or of the wrong sign. The shift exceeds the unshifted direct gap with the coupling, so the strength of the absorption near the edge is uncertain."]}, "run_times": {"this_property": ["r²SCAN single point, 2 runs (7 atoms): 11 s (60 k-points) and 18 s (240 k-points) on 4 vCPUs (AMD EPYC).", "r²SCAN single point with band energies (7 atoms, 135 k-points, bands at 232 k-points): 12 s on 16 vCPUs (AMD EPYC).", "r²SCAN single point with band energies, 3 runs (7 atoms, 135 k-points): from 12 s (bands at 10 k-points) to 13 s (bands at 25 k-points) on 4 vCPUs (AMD EPYC), summing to 38 s.", "HSE06 single point with band energies, 2 runs (7 atoms, 108 k-points): 29 s (bands at 5 k-points) and 34 s (bands at 8 k-points) on 16 vCPUs (AMD EPYC).", "HSE06 single point (7 atoms, 108 k-points): 77 s on 16 vCPUs (AMD EPYC).", "r²SCAN+SOC single point with band energies (7 atoms, 108 k-points, with a search for the band edges over many further k-points): 15 s on 16 vCPUs (AMD EPYC).", "r²SCAN+SOC ground state and band symmetries (7 atoms, 8×8×8 k-mesh): 1.7 min on 16 vCPUs (AMD EPYC).", "r²SCAN+SOC single point with independent-particle optics (7 atoms, 288 k-points, 2,304-point k-mesh for the optics, 76 empty bands): 30 min on 16 vCPUs (AMD EPYC).", "r²SCAN single point with independent-particle optics (7 atoms, 288 k-points, 2,304-point k-mesh for the optics, 38 empty bands): 1.7 min on 16 vCPUs (AMD EPYC).", "r²SCAN single point with independent-particle optics (7 atoms, 200 k-points, 38 empty bands, k·p interpolation between the k-points): 9.3 min on 4 vCPUs (AMD EPYC).", "Together these used 10 vCPU-hours."]}}